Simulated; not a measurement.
{"material": "amorphous SiO₂/largely crystalline HfO₂ with an oxide layer of 75% Ce and 25% Nb", "family": "dipole layers between amorphous silica and largely crystalline hafnia", "design": {"dopant": "Nb", "codopant": "Ce", "share": 75}, "added_cations_1e14_per_cm2": {"Ce": 5.44, "Nb": 1.81}, "method": "Learned potentials made this structure. NEP89 quenched the two films, and PET-MAD relaxed them, and then, with every mass set to 25 u, melted the middle of the stack at 5000 K, held it at 3200 K for 4.5 ps, cooled it to 1400 K in 9 ps and then to 100 K, and relaxed it. r²SCAN at 500 eV (PAW, Γ point, dipole correction) then relaxed it for up to 12 steps, towards 0.12 eV/Å. Atoms tagged 0 stayed where the potentials put them, and those tagged 2 moved as one body. The undoped stacks' and crystalline oxides' values were calculated beforehand in the DFT code, with the same PAW files. A threshold shift is the vacuum step of a blank, which is the same stack with a layer of HfO₂, less this stack's.", "check_against_measurements": "This method missed its check: for six elements, differences between mean shifts were 0.32 V off, where 0.25 was allowed and predicting no change gives 0.44. That supports a large change's direction, and not its size. The other quantities are unchecked. No measured shift was compared for Ce. No measured shift was compared for Nb.", "limits": "There is no silicon channel, gate metal or fixed charge, and the layer was put at the interface by hand. The potentials have no explicit long-range electrostatics. PET-MAD's energies favour large dipoles more than r²SCAN's do, so it probably exaggerates differences between layers. The slab's free faces can set its gap. The melt's height is fixed by an assumed volume for each oxide, which the added thickness mostly repeats.", "note": "This is one small glass. Its step scatters from glass to glass by 0.6 to 1.2 V, depending on the layer, so only the mean of many is a prediction. A state's shares are as the DFT code divides it among the atoms, and another division would give other shares.", "zero_of_the_shifts": "The blank only adds HfO₂ to HfO₂, which should shift nothing, yet its vacuum step lies 0.26 ± 0.05 V from that of the stack with no layer, for an unknown cause. So the zero of these shifts is unsure by about that much, and those from the blank were mostly more negative than the measured ones.", "threshold_shift_of_all_cells_V": {"mean": -0.548, "standard_error": 0.058, "cells": 121, "mean_from_the_stack_with_no_layer": -0.285}, "r2SCAN": {"vacuum_step_hafnia_less_silica_eV": -1.782, "slab_gap_eV": 1.529, "highest_filled_state_shares": {"O": 0.91, "Si": 0.01, "Hf": 0.0, "Ce": 0.03, "Nb": 0.05}, "lowest_empty_state_shares": {"O": 0.03, "Si": 0.0, "Hf": 0.0, "Ce": 0.97, "Nb": 0.0}, "threshold_shift_V": -0.009, "largest_force_left_eV_per_angstrom": 0.07, "dopants": {"Ce": {"effective_coordination_number": 5.14, "oxygen_bond_angstrom": 2.254, "share_of_its_oxygens_on_Si": 0.47, "share_of_its_oxygens_on_Hf": 0.47}, "Nb": {"effective_coordination_number": 3.99, "oxygen_bond_angstrom": 1.874, "share_of_its_oxygens_on_Si": 0.44, "share_of_its_oxygens_on_Hf": 0.0}}, "Si_O_Si_bridges": 38, "oxygens_on_one_Si": 20, "O_O_bonds": 0}, "structure_from_the_learned_potentials": {"cell_angstrom": [10.5, 10.5, 30.0], "elements": "O O Si O Si O Si O O O O Si O Si O O Si O O O O O O Si O O O O Si O O O Si Si Si O O Si O O Si O Si O O Si Si O O Si O Si Si O Si Si O O O O O O O O O O O Si O O Si Si Hf O O Hf O Hf Hf O O O O O O Hf O Hf O O O O O Hf Hf O Hf Hf O O Hf Hf O O Hf Hf Hf O O Hf O Hf O O O O O O Hf Hf O O O Hf O Hf O O O O O O O O O O O O Hf O O O Hf Hf Ce Nb Ce O O O Ce O O O O O O Nb O Ce O Ce O O O Ce O O O", "tags": "1110001100010010101011111100111101111010010011000101000010111001101101012222221122122222112122221221112112112121112222121212112111211111211211211111111111111111111111111", "positions_angstrom": [[7.165, 3.455, 10.717], [2.575, 5.56, 10.187], [9.381, 7.38, 17.398], [10.055, 2.446, 9.186], [4.059, 4.326, 6.236], [10.076, 6.903, 8.028], [5.179, 8.205, 11.6], [5.213, 4.377, 12.858], [9.13, 8.247, 6.15], [6.52, 6.773, 7.991], [8.006, 0.011, 6.082], [5.533, 2.923, 13.637], [5.602, 4.932, 6.171], [1.937, 6.441, 5.929], [0.906, 7.724, 9.972], [5.473, 0.71, 6.819], [4.234, 5.818, 15.266], [7.048, 4.171, 8.223], [7.692, 5.088, 12.779], [9.766, 10.467, 7.935], [9.206, 0.702, 10.548], [7.089, 2.611, 13.24], [5.323, 2.3, 9.208], [3.804, 1.779, 9.521], [5.078, 4.808, 9.801], [8.328, 6.247, 16.838], [3.003, 5.303, 5.39], [2.064, 6.485, 7.554], [7.833, 3.564, 12.179], [5.8, 6.016, 14.706], [3.006, 3.141, 9.96], [6.037, 7.032, 12.322], [3.913, 1.186, 6.663], [9.499, 1.883, 17.354], [6.185, 3.652, 9.482], [8.272, 2.932, 17.208], [10.305, 5.293, 10.948], [9.46, 9.825, 6.445], [5.514, 8.104, 10.027], [7.665, 1.368, 8.276], [1.809, 9.397, 6.186], [8.126, 7.663, 9.867], [6.841, 5.403, 7.168], [6.835, 9.361, 8.195], [7.554, 9.001, 15.444], [10.107, 2.076, 10.871], [6.793, 7.977, 9.05], [0.389, 10.054, 5.661], [3.007, 0.001, 5.953], [8.202, 0.0, 15.469], [3.948, 2.685, 5.944], [3.529, 4.597, 9.344], [1.074, 7.456, 8.389], [0.328, 6.162, 5.624], [9.141, 1.09, 8.951], [9.542, 6.713, 6.502], [5.473, 9.733, 12.116], [3.537, 4.511, 7.717], [6.932, 0.982, 15.557], [9.394, 0.316, 14.433], [1.582, 6.403, 12.954], [3.166, 1.264, 8.108], [1.465, 8.93, 7.749], [1.002, 1.953, 11.638], [3.626, 7.914, 11.909], [2.218, 7.992, 5.424], [0.918, 9.186, 12.548], [6.206, 5.668, 13.138], [8.254, 5.712, 6.388], [3.809, 0.683, 10.684], [6.946, 0.243, 7.325], [4.287, 0.364, 12.224], [9.794, 8.818, 24.172], [2.791, 2.321, 22.603], [8.04, 4.725, 24.599], [8.043, 0.911, 23.084], [9.789, 2.323, 22.6], [4.542, 0.911, 23.087], [4.31, 10.283, 18.605], [8.087, 1.125, 20.932], [2.791, 7.569, 22.587], [1.043, 9.963, 24.604], [6.709, 1.339, 18.781], [8.046, 9.967, 24.605], [9.793, 5.042, 22.784], [6.293, 8.82, 24.176], [6.291, 10.296, 22.795], [1.044, 6.157, 23.067], [7.939, 3.651, 20.512], [4.642, 3.757, 20.545], [4.539, 9.966, 24.61], [2.439, 9.169, 18.678], [9.798, 7.569, 22.584], [2.793, 3.574, 24.185], [6.292, 3.578, 24.18], [8.04, 2.281, 24.556], [2.933, 2.586, 20.454], [9.791, 3.575, 24.182], [9.794, 10.296, 22.788], [7.945, 8.95, 20.715], [1.044, 10.442, 19.534], [4.508, 5.238, 19.056], [4.544, 2.279, 24.56], [4.607, 1.207, 20.868], [6.213, 7.871, 20.453], [1.043, 0.91, 23.082], [9.808, 2.7, 20.56], [0.987, 6.413, 20.88], [1.042, 7.521, 24.543], [9.738, 7.81, 20.548], [1.043, 4.719, 24.6], [1.153, 5.142, 19.13], [3.487, 7.215, 14.83], [3.226, 4.657, 14.807], [6.293, 5.042, 22.779], [8.045, 7.527, 24.538], [6.288, 2.322, 22.6], [2.794, 5.039, 22.786], [2.769, 7.825, 20.499], [8.043, 6.16, 23.065], [9.842, 1.418, 18.943], [4.544, 4.724, 24.601], [8.085, 6.45, 20.846], [2.792, 8.818, 24.175], [0.935, 1.238, 21.032], [6.196, 2.268, 16.856], [1.038, 2.276, 24.557], [2.874, 3.919, 18.743], [1.832, 2.295, 14.434], [6.215, 9.342, 18.825], [6.294, 7.572, 22.586], [2.772, 6.544, 18.915], [2.657, 1.147, 19.079], [1.138, 8.982, 20.926], [8.893, 0.364, 16.993], [9.917, 9.383, 19.217], [4.546, 7.526, 24.538], [0.408, 2.223, 16.708], [6.273, 2.43, 20.428], [2.792, 10.294, 22.791], [6.161, 6.587, 18.842], [9.965, 6.657, 18.799], [4.543, 6.158, 23.065], [8.051, 10.28, 19.165], [2.334, 7.848, 16.701], [9.727, 7.101, 10.787], [1.588, 4.673, 11.882], [4.416, 8.958, 20.437], [9.403, 7.618, 12.368], [4.4, 8.902, 17.054], [2.232, 3.377, 16.275], [9.924, 4.062, 18.982], [9.342, 3.06, 11.95], [4.416, 5.92, 16.889], [4.539, 1.293, 17.319], [3.117, 10.243, 13.122], [6.009, 3.892, 18.393], [2.287, 8.228, 13.259], [4.526, 6.411, 20.874], [8.007, 4.975, 18.723], [0.165, 7.898, 16.63], [6.353, 7.883, 16.787], [1.175, 3.693, 20.652], [4.676, 1.776, 12.908], [8.232, 8.434, 17.894], [0.937, 0.591, 13.699], [1.842, 9.113, 14.986], [1.31, 5.115, 17.046], [5.352, 3.129, 15.223]]}, "structure_after_r2SCAN": {"cell_angstrom": [10.5, 10.5, 30.0], "elements": "O O Si O Si O Si O O O O Si O Si O O Si O O O O O O Si O O O O Si O O O Si Si Si O O Si O O Si O Si O O Si Si O O Si O Si Si O Si Si O O O O O O O O O O O Si O O Si Si Hf O O Hf O Hf Hf O O O O O O Hf O Hf O O O O O Hf Hf O Hf Hf O O Hf Hf O O Hf Hf Hf O O Hf O Hf O O O O O O Hf Hf O O O Hf O Hf O O O O O O O O O O O O Hf O O O Hf Hf Ce Nb Ce O O O Ce O O O O O O Nb O Ce O Ce O O O Ce O O O", "tags": "1110001100010010101011111100111101111010010011000101000010111001101101012222221122122222112122221221112112112121112222121212112111211111211211211111111111111111111111111", "positions_angstrom": [[7.236, 3.433, 10.668], [2.618, 5.541, 10.269], [9.339, 7.273, 16.935], [10.055, 2.446, 9.186], [4.059, 4.326, 6.236], [10.076, 6.903, 8.028], [5.199, 8.334, 11.547], [5.341, 4.502, 12.626], [9.13, 8.247, 6.15], [6.52, 6.773, 7.991], [8.006, 0.011, 6.082], [5.57, 3.056, 13.428], [5.602, 4.932, 6.171], [1.937, 6.441, 5.929], [0.903, 7.704, 9.978], [5.473, 0.71, 6.819], [4.242, 5.844, 14.885], [7.048, 4.171, 8.223], [7.817, 5.227, 12.567], [9.766, 10.467, 7.935], [9.168, 0.714, 10.547], [7.172, 2.815, 13.251], [5.335, 2.274, 9.24], [3.798, 1.779, 9.506], [5.088, 4.786, 9.798], [8.315, 6.116, 16.394], [3.003, 5.303, 5.39], [2.064, 6.485, 7.554], [7.936, 3.645, 12.096], [5.885, 5.994, 14.549], [3.013, 3.134, 9.958], [6.084, 7.195, 12.292], [3.913, 1.186, 6.663], [9.528, 1.772, 16.839], [6.192, 3.635, 9.472], [8.313, 2.843, 16.716], [10.4, 5.32, 11.143], [9.46, 9.825, 6.445], [5.497, 8.166, 9.987], [7.665, 1.368, 8.276], [1.809, 9.397, 6.186], [8.107, 7.623, 9.896], [6.841, 5.403, 7.168], [6.835, 9.361, 8.195], [7.516, 8.946, 14.986], [10.112, 2.06, 10.826], [6.793, 7.977, 9.05], [0.389, 10.054, 5.661], [3.007, 0.001, 5.953], [8.12, -0.042, 15.013], [3.948, 2.685, 5.944], [3.53, 4.593, 9.353], [1.074, 7.456, 8.389], [0.328, 6.162, 5.624], [9.141, 1.09, 8.951], [9.542, 6.713, 6.502], [5.492, 9.842, 12.102], [3.537, 4.511, 7.717], [6.824, 0.907, 15.121], [9.3, 0.358, 13.991], [1.531, 6.653, 12.977], [3.166, 1.264, 8.108], [1.465, 8.93, 7.749], [1.016, 1.797, 11.523], [3.636, 8.07, 11.809], [2.218, 7.992, 5.424], [0.946, 9.435, 12.361], [6.329, 5.773, 12.957], [8.254, 5.712, 6.388], [3.757, 0.632, 10.619], [6.946, 0.243, 7.325], [4.297, 0.465, 12.15], [9.774, 8.697, 23.705], [2.77, 2.2, 22.136], [8.019, 4.604, 24.132], [8.022, 0.79, 22.616], [9.768, 2.202, 22.133], [4.521, 0.79, 22.62], [4.264, 10.214, 18.28], [8.114, 1.021, 20.466], [2.77, 7.448, 22.12], [1.022, 9.842, 24.137], [6.784, 1.31, 18.342], [8.025, 9.846, 24.137], [9.772, 4.92, 22.317], [6.272, 8.698, 23.709], [6.27, 10.174, 22.327], [1.023, 6.035, 22.6], [7.92, 3.56, 20.065], [4.59, 3.645, 20.105], [4.518, 9.845, 24.142], [2.392, 9.06, 18.292], [9.777, 7.448, 22.117], [2.772, 3.453, 23.718], [6.271, 3.456, 23.713], [8.019, 2.16, 24.089], [2.876, 2.481, 19.995], [9.77, 3.454, 23.715], [9.773, 10.174, 22.321], [7.928, 8.848, 20.273], [0.996, 10.35, 19.084], [4.467, 5.135, 18.623], [4.523, 2.158, 24.093], [4.595, 1.077, 20.334], [6.19, 7.775, 19.988], [1.022, 0.789, 22.615], [9.767, 2.596, 20.094], [0.963, 6.312, 20.43], [1.022, 7.399, 24.075], [9.702, 7.734, 20.09], [1.022, 4.598, 24.133], [1.104, 5.05, 18.741], [3.673, 7.345, 14.591], [3.206, 4.837, 14.184], [6.272, 4.921, 22.312], [8.024, 7.406, 24.071], [6.267, 2.2, 22.132], [2.773, 4.918, 22.319], [2.725, 7.74, 20.067], [8.022, 6.038, 22.598], [9.875, 1.347, 18.436], [4.523, 4.602, 24.133], [8.052, 6.341, 20.342], [2.771, 8.696, 23.707], [0.911, 1.144, 20.57], [6.194, 2.186, 16.483], [1.017, 2.155, 24.09], [2.801, 3.834, 18.316], [1.565, 2.944, 13.868], [6.197, 9.305, 18.432], [6.274, 7.451, 22.119], [2.727, 6.455, 18.491], [2.597, 1.057, 18.619], [1.077, 8.889, 20.493], [8.838, 0.269, 16.529], [9.882, 9.29, 18.747], [4.525, 7.405, 24.071], [0.438, 1.988, 16.1], [6.246, 2.365, 19.971], [2.772, 10.173, 22.324], [6.089, 6.512, 18.351], [9.963, 6.586, 18.341], [4.522, 6.037, 22.598], [8.034, 10.201, 18.722], [2.27, 7.717, 16.386], [9.737, 7.088, 10.809], [1.7, 4.701, 12.072], [4.389, 8.844, 20.039], [9.474, 7.738, 12.351], [4.372, 8.777, 16.774], [2.234, 3.497, 15.792], [9.912, 3.967, 18.526], [9.421, 3.054, 11.935], [4.194, 5.643, 16.493], [4.586, 1.178, 16.98], [3.135, 10.496, 13.15], [6.001, 3.804, 17.996], [2.254, 8.385, 13.09], [4.506, 6.302, 20.414], [7.986, 4.912, 18.275], [0.095, 7.805, 16.141], [6.285, 7.873, 16.339], [1.135, 3.606, 20.241], [4.772, 1.944, 12.604], [8.18, 8.31, 17.453], [0.884, 0.761, 13.534], [1.851, 9.16, 14.845], [1.272, 5.117, 16.6], [5.174, 3.175, 14.989]]}, "run_times": ["melt and quench of 2 cells with the learned potential PET-MAD, 64 runs (169 atoms): 2,095 to 5,695 s each on 4 vCPUs (AMD EPYC, Intel Xeon).", "r²SCAN relaxation, 127 runs (169 atoms): 546 to 6,864 s each on 16 vCPUs (AMD EPYC, Intel Xeon).", "HSE06 single point, 4 runs (169 atoms): 672 to 1,962 s each on 16 vCPUs (AMD EPYC, Intel Xeon).", "r²SCAN relaxation, with no result as it passed its time limit: 21,604 s on 16 vCPUs (Intel Xeon)."]}